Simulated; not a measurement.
{"formula": "Ba3YIrO6", "space_group": "R-3c", "property": "band gap", "method": {"name": "HSE06, without phonons or spin–orbit coupling, but for the values that name the coupling", "program": "dft", "known_error": "We have no test on such crystals, and in our tests on nine compounds of Pd, Pt or Ir without moments, none an oxide, fluoride or chloride, HSE06 missed the measured gap by 0.3 eV on average, either way."}, "notes": ["If this gap lies between the filled and the empty d levels of Ir, excitations within that shell can absorb light far below it.", "The change that spin–orbit coupling makes to the gap is from HSE06 made self-consistent with it."], "structure": {"cell": {"a": 10.286, "c": 11.64}, "sites": [["Ba", "18e", 0.3675, 0, 0.25], ["Y", "6a", 0, 0, 0.25], ["Ir", "6b", 0, 0, 0], ["O", "36f", 0.0184, 0.1684, 0.3857]], "relaxed_in": "r²SCAN", "starting_structure": "a guess, made by putting other elements into another crystal's structure, and relaxing or resizing it with learned potentials"}, "values": {"band_gap_eV": 3.43, "gap_type": "direct", "valence_top_at": "Γ", "conduction_bottom_at": "Γ", "least_direct_gap_eV": 3.43, "band_gap_with_spin_orbit_eV": 3.19, "gap_type_with_spin_orbit": "indirect", "least_direct_gap_with_spin_orbit_eV": 3.26}, "ground_state": {"method": "r²SCAN", "program": "dft", "energy_above_hull_meV_per_atom": 0, "band_gap_eV": 2.42, "band_gap_with_spin_orbit_eV": 2.19, "magnetic_order": "none"}, "run_times": {"this_property": ["HSE06 single point with band energies, 2 runs (22 atoms): 33 s (3×3×3 k-mesh, bands at 2 k-points) and 39 s (32 k-points, bands at 3 k-points) on 16 vCPUs (AMD EPYC).", "HSE06+SOC single point with band energies (22 atoms, 3×3×3 k-mesh, bands at 2 k-points): 5.4 min on 16 vCPUs (AMD EPYC).", "Together these used 1.8 vCPU-hours."]}}